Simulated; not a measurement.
{"formula": "Ru2NbAl", "space_group": "P4/mmm", "property": "Mössbauer parameters", "of": {"nucleus": "99Ru"}, "method": {"name": "r²SCAN", "program": "dft", "known_error": "In our tests its isomer shifts missed 11 measured ones by 0.06 mm/s on average, of a range of 1.9."}, "notes": ["The parameters are for atoms at rest. Velocities are for the γ ray of 89.4 keV. The coupling is eQVzz, for the excited level's tabulated quadrupole moment Q of +231 mb (Stone, IAEA, INDC(NDS)-0833, 2021).", "The isomer shift is against Ru metal, from the density at the nucleus by a straight line that is fitted to the measured shifts of 11 sites. Four of those are complex ions, which we calculated in salts of our own choice. We haven't compared this nucleus's calculated couplings with measured ones."], "values": {"sites": {"Ru": {"isomer_shift_mm_per_s": -0.24, "quadrupole_coupling_mm_per_s": -0.32, "Vzz_1e21_V_per_m2": -4.19, "asymmetry": 0.34, "Vzz_axis": "at right angles to c"}}}, "structure": {"cell": {"a": 4.307, "c": 3.134}, "sites": [["Ru", "2e", 0, 0.5, 0.5], ["Nb", "1a", 0, 0, 0], ["Al", "1c", 0.5, 0.5, 0]], "relaxed_in": "r²SCAN", "starting_structure": "a calculated one from the Open Quantum Materials Database"}, "ground_state": {"method": "r²SCAN", "program": "dft", "energy_above_hull_meV_per_atom": 77, "magnetic_order": "none"}, "notes_on_the_results": {"notes": ["By Löwdin's projections, Ru's d orbitals hold 7.44 electrons, and dxy + dx²−y² − (dxz + dyz)/2 − dz² is −0.13, with z along the axis of Vzz. These counts move charge from anions to cations, so they compare only between sites with like neighbours, and to about 0.03 electron. A positive imbalance makes Vzz more positive, but uneven p orbitals, which aren't counted, often outweigh it.", "The remaining notes are on the crystal's structure and ground state.", "The crystal lies 77 meV per atom above another structure of this formula, a measured one (COD 1523383) in space group Fm-3m."]}, "run_times": {"this_property": ["r²SCAN single point with electric field gradients (4 atoms, 16,900 k-points): 7 s on 16 vCPUs (AMD EPYC).", "r²SCAN single point with electric field gradients (4 atoms, 6,656 k-points): 18 s on 4 vCPUs (Intel Xeon).", "r²SCAN single point (4 atoms, 3,630 k-points): 20 s on 4 vCPUs (Intel Xeon).", "Together these used 4.4 vCPU-minutes."]}}